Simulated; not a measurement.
{"formula": "Te", "space_group": "P3_121", "property": "spin–orbit splittings at the band edges", "method": {"name": "r²SCAN with spin–orbit coupling", "program": "dft", "known_error": "In our tests on 11 semiconductors with no atom heavier than tellurium, r²SCAN's split-off energies were typically 5% under the measured ones (in Carrier and Wei, arXiv:cond-mat/0403409), while its gaps are usually too narrow, and its spin splittings have had only one test against measurement (Sakano et al., arXiv:1205.3005)."}, "notes": ["The bands, and so the gap, were made self-consistent with spin–orbit coupling, with no atom moved.", "Coordinates of k are in the reciprocal axes of the conventional cell.", "The remaining notes are on the crystal's structure and ground state.", "The ground state's two gaps alone don't show whether spin–orbit coupling has inverted the bands.", "With spin–orbit coupling a gap in r²SCAN+rVV10 is usually too narrow, unless the bands are inverted, so it needn't be nearer the real one than the gap without."], "caution": "Some of these results are doubtful; see the notes after them.", "structure": {"cell": {"a": 4.466, "c": 5.949}, "sites": [["Te", "3a", 0.2649, 0, "1/3"]], "relaxed_in": "r²SCAN+rVV10", "starting_structure": "a measured one from the Crystallography Open Database"}, "values": {"r²SCAN_gap_without_the_coupling_eV": 0.32, "r²SCAN_gap_with_the_coupling_eV": 0.14, "valence_top_at": "near k = (0.33, 0.33, 0.48)", "conduction_bottom_at": "near k = (0.33, 0.33, 0.49)", "valence_spin_splitting_meV": 160, "conduction_spin_splitting_meV": 7}, "measured": ["The measured band gap is 0.335 eV, at 10 K, by optical absorption, on a single crystal, taken here to be of the form with space group P3_121 (Rigaux and Drilhon, Journal of the Physical Society of Japan, 1966).", "A measured gap includes the effects of vibrations and of spin–orbit coupling, which usually narrow it, and an optical one is lower again by the exciton's binding. Where the gap is indirect, a value that isn't said to be direct or indirect may be the lowest direct gap.", "Measured: band gap 0.33 eV.", "Measured: band gap 0.33 eV (0 K)."], "ground_state": {"method": "r²SCAN+rVV10", "program": "dft", "energy_above_hull_meV_per_atom": 0, "magnetic_order": "none"}, "notes_on_the_results": {"notes": ["In so narrow a gap the coupling may have inverted the bands, which this calculation doesn't check.", "Without the coupling, neither edge is a threefold level that lies clear of the other bands, so no split-off energy is given.", "Spins at the valence edge: the band's two branches lie 160 meV apart, with their spins along [0 0 1]. The edge is a valley away from the k-points at which time reversal makes them meet, so it has no Rashba coefficient. Of such points the band comes nearest to the edge at L, 380 meV lower, near which its branches part by 2αk, with α of 0.55 eV Å along [2 1 3] and 0.06 across it.", "Spins at the conduction edge: the band's two branches lie 7.0 meV apart. The edge is a valley away from the k-points at which time reversal makes them meet, so it has no Rashba coefficient. Of such points the band comes nearest to the edge at A, 212 meV higher, near which its branches part by 2αk, with α of 0.77 eV Å along [0 0 1] and 0.28 across it.", "The remaining notes are on the crystal's structure and ground state.", "Learned potentials relaxed some other structures of this formula and put them higher, and DFT didn't calculate them, so one may still be lower.", "In r²SCAN+rVV10, a gap as narrow as this crystal's is often half the real one, or less."]}, "run_times": {"this_property": ["r²SCAN single point, 2 runs (3 atoms): 3 s (100 k-points) and 6 s (525 k-points) on 4 vCPUs.", "r²SCAN single point with band energies, 4 runs (3 atoms, 288 k-points): from 4 s (bands at 10 k-points) to 26 s (bands at 132 k-points) on 4 vCPUs, summing to 48 s.", "r²SCAN+SOC single point with band energies (3 atoms, 144 k-points, with a search for the band edges): 64 s on 4 vCPUs (AMD EPYC).", "Together these used 8.1 vCPU-minutes."]}}